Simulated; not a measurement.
{"formula": "RbGe3TaO9", "space_group": "P-6c2", "property": "lattice thermal conductivity", "of": {"temperature_K": 300}, "method": {"name": "the phonons' Boltzmann equation by relaxation times, with three-phonon and isotope scattering, and wave-like tunnelling between branches, on forces from r²SCAN", "program": "The DFT code and phono3py 4.13, with our own scripts for the force constants", "known_error": "In our tests near 300 K, some in PBEsol, crystals that were too anharmonic for this method or had imaginary modes came out at 0.3 to 4 times the measured value."}, "notes": ["An element's sites are numbered in the order in which the structure lists them.", "The values leave out spin–orbit coupling.", "The remaining notes are on the crystal's structure and ground state.", "In a wide-gap oxide of Ti, V, Nb, Ta, Mo or W, the gap in r²SCAN is typically 0 to 15% below the measured edge of absorption, by our tests."], "caution": "Some of these results are doubtful; see the notes after them.", "values": {"conductivity_W_per_m_K": null}, "structure": {"cell": {"a": 7.071, "c": 10.194}, "sites": [["Rb", "2a", 0, 0, 0], ["Ge", "6k", 0.4539, 0.0441, 0.25], ["Ta", "2c", "1/3", "2/3", 0], ["O", "6k", 0.4031, 0.2641, 0.25], ["O", "12l", 0.1059, 0.4355, 0.1104]], "relaxed_in": "r²SCAN", "starting_structure": "a measured one from the Crystallography Open Database"}, "ground_state": {"method": "r²SCAN", "program": "dft", "energy_above_hull_meV_per_atom": 7, "magnetic_order": "none"}, "notes_on_the_results": {"notes": ["The conductivity isn't settled, since the fitted force constants give imaginary phonons, among them one of 15i cm⁻¹ at K (in the Brillouin zone of P-6c2), with 48% of its kinetic energy on Rb and 42% on O (34% on O2), so the crystal may be unstable at 0 K in this method, though the error from the fit or the k-points can be as large in a soft mode.", "With the imaginary modes simply left out, phono3py gives 1.1 W/(m K) at 300 K, as a mean over directions, with principal values from 0.85 to 1.6. That is by relaxation times and tunnelling, and without four-phonon scattering. It may be far off, and counts as no value. In our test in DFT, five real crystals with modes of up to 110i cm⁻¹ came out at 0.3 to 1.9 times their measured conductivities.", "In its harmonic spectrum, by frozen waves, a mode at Γ or on the zone's boundary is too soft, beside the calculation's noise, to be sure of its frequency or that it's real."]}, "run_times": {"this_property": ["Drawing of randomly displaced supercells: 2 s on 4 vCPUs (AMD EPYC).", "r²SCAN single point, 44 runs: from 7 s (140 atoms, 1 k-point) to 43 s (140 atoms, 4 k-points) on 16 vCPUs, summing to 13 min.", "r²SCAN single point, 10 runs: from 14 s (84 atoms, 1 k-point) to 27 s (84 atoms, 2 k-points) on 4 vCPUs (AMD EPYC), summing to 3.5 min.", "r²SCAN DFPT permittivity and Born charges with their ground state (28 atoms, 48 k-points, further k-points of its own for the field's response): 23 s on 16 vCPUs (AMD EPYC).", "phono3py, harmonic phonons, after a fit of force constants to given forces (28 atoms, 245 q-points): 68 s on 16 vCPUs (Intel Xeon).", "phono3py, phonon Boltzmann transport by relaxation times with three-phonon scattering, after a fit of force constants to given forces (28 atoms, 245 q-points): 2.1 min on 16 vCPUs (Intel Xeon).", "Together these used 4.6 vCPU-hours."]}}